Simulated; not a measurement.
{"formula": "C6H4Cu2N4S2", "space_group": "P2_1/c", "property": "dielectric response", "method": {"name": "r²SCAN perturbation theory for the field, and r²SCAN+rVV10 finite displacements for the vibrations, at 0 K", "program": "dft", "known_error": "In our tests against measurements, in r²SCAN, electronic permittivities under 5, in transition metals' compounds, were typically 10% off (4 crystals), and static ones under 20 were 4% off (85, mostly measured at room temperature), but no tested crystal was molecular or hydrogen-bonded."}, "notes": ["Harmonic stretches of bonds to H lie several per cent above the real ones.", "In our tests on crystals that have gaps under 1.5 eV and no Pb or Bi, the electronic permittivity was up to 40% off.", "Our six compounds of Cu had electronic permittivities 15 to 38% too high.", "Any group that turns in the real crystal, and would add to the static permittivity, is held here in one orientation.", "The indices and the reflectance, at normal incidence, hold well below the gap and above the vibrations, and the polarisability is by Clausius and Mossotti's relation. A single permittivity is a mean over directions, and the single index and the reflectance follow from the mean electronic permittivity. The principal indices are listed lowest first, and the birefringence is their spread.", "Tensors have x along a and y in the plane of a and b, and a Born tensor is that of the atom at its site's listed position, with a row for each direction of the field. An element's sites are numbered in the structure's order.", "The listed frequencies are harmonic, at Γ and transverse, with each degenerate set given once. Stability away from Γ wasn't calculated.", "The remaining notes are on the crystal's structure and ground state.", "r²SCAN+rVV10 puts Cu's and Ag's filled d levels too high, so such a compound's gap is typically 0.6 to 1.1 eV too narrow, and can close."], "caution": "Some of these results are doubtful; see the notes after them.", "values": {"static_permittivity": 4.71, "electronic_permittivity": 4.11, "ionic_permittivity": 0.6, "refractive_index": 2.03, "principal_refractive_indices": [1.828, 1.949, 2.28], "birefringence": 0.452, "reflectance_below_the_gap": 0.115, "electronic_polarisability_Å3_per_formula_unit": 27.9, "static_permittivity_tensor": [[5.18, 0, 0.51], [0, 4.58, 0], [0.51, 0, 4.37]], "electronic_permittivity_tensor": [[4.91, 0, 0.67], [0, 3.8, 0], [0.67, 0, 3.63]], "born_charges_e": [{"site": "Cu", "mean": 0.37, "tensor": [[0.23, -0.01, -0.2], [0.34, 0.38, 0.19], [-0.32, 0.23, 0.49]]}, {"site": "C1", "mean": 0.09, "tensor": [[0.27, 0.37, 0.37], [-0.07, -0.27, -0.32], [0.08, -0.04, 0.28]]}, {"site": "C2", "mean": 0.07, "tensor": [[-0.08, -0.33, -0.37], [0.05, 0.31, 0.2], [-0.16, -0.16, -0.02]]}, {"site": "C3", "mean": 0.56, "tensor": [[1.79, 0.16, 1.04], [0.57, -0.17, 0.09], [0.63, -0.06, 0.07]]}, {"site": "N1", "mean": -0.66, "tensor": [[-0.97, -0.09, -0.37], [-0.27, -0.52, -0.1], [-0.06, 0.09, -0.49]]}, {"site": "N2", "mean": -0.18, "tensor": [[-0.2, 0.09, 0.1], [-0.1, -0.01, -0.2], [0.22, -0.28, -0.33]]}, {"site": "H1", "mean": 0.13, "tensor": [[0.1, -0.03, -0.05], [-0.01, 0.18, 0.01], [0, -0.08, 0.11]]}, {"site": "H2", "mean": 0.13, "tensor": [[0.11, 0.07, 0.02], [0.02, 0.12, -0.04], [-0.01, -0.01, 0.16]]}, {"site": "S", "mean": -0.51, "tensor": [[-1.24, 0.01, -0.54], [0.2, -0.04, -0.03], [-0.39, -0.16, -0.26]]}], "infrared_active_frequencies_cm-1": [49, 63, 66, 101, 102, 118, 124, 131, 139, 153, 156, 177, 187, 229, 251, 253, 258, 267, 275, 361, 362, 433, 438, 439, 444, 450, 452, 792, 799, 802, 804, 995, 996, 1071, 1071, 1107, 1108, 1142, 1142, 1257, 1258, 1449, 1450, 1507, 1508, 2129, 2139, 3164, 3164, 3179, 3180], "permittivity_that_each_adds": [0.02, 0.01, 0.03, 0.03, 0.02, 0.04, 0.04, 0.14, 0.14, 0.0, 0.0, 0.0, 0.0, 0.01, 0.01, 0.0, 0.0, 0.01, 0.01, 0.0, 0.0, 0.0, 0.0, 0.0, 0.0, 0.0, 0.03, 0.0, 0.02, 0.0, 0.01, 0.0, 0.0, 0.0, 0.0, 0.0, 0.0, 0.0, 0.0, 0.0, 0.0, 0.0, 0.0, 0.0, 0.0, 0.0, 0.01, 0.0, 0.0, 0.0, 0.0], "other_optical_frequencies_cm-1": [29, 40, 60, 72, 99, 103, 122, 123, 139, 140, 145, 147, 156, 158, 178, 200, 214, 214, 248, 261, 263, 273, 435, 439, 440, 444, 661, 661, 708, 708, 760, 761, 792, 800, 923, 924, 985, 986, 1043, 1043, 1244, 1244, 1369, 1369, 1535, 1536, 1620, 1620, 2129, 2139, 3165, 3165, 3182, 3182], "highest_polar_longitudinal_frequency_cm-1": 3180}, "structure": {"cell": {"a": 5.729, "b": 13.639, "c": 6.394, "beta": 113.13}, "sites": [["Cu", "4e", 0.1814, 0.1785, 0.1295], ["C", "4e", 0.2498, 0.5034, 0.8814], ["C", "4e", 0.3729, 0.5753, 0.0383], ["C", "4e", 0.3979, 0.6705, 0.5586], ["N", "4e", 0.1757, 0.6681, 0.4734], ["N", "4e", 0.3751, 0.0725, 0.3419], ["H", "4e", 0.0464, 0.5064, 0.7845], ["H", "4e", 0.2692, 0.6365, 0.0685], ["S", "4e", 0.29, 0.1734, 0.8188]], "relaxed_in": "r²SCAN+rVV10", "starting_structure": "a measured one from the Crystallography Open Database"}, "ground_state": {"method": "r²SCAN+rVV10", "program": "dft", "energy_above_hull_meV_per_atom": 268, "magnetic_order": "none"}, "notes_on_the_results": {"notes": ["The least direct gap is only 1.07 eV in r²SCAN+rVV10, whose gaps are usually too narrow, so the electronic permittivity and the figures that grow with it may be too large. In our tests r²SCAN's ε∞ was 7% above measurement in GaAs, but 29% in Cu₂O, whose band edge has d states.", "Of the 0.60 that the ions add to the mean permittivity, 0.14 comes from the vibration at 131 cm⁻¹ (kinetic energy 48% N, 26% C and 21% Cu) and 0.14 from that at 139 cm⁻¹ (58% N and 34% C). The polar vibrations' mean frequency, weighted by what each adds and taken over inverse squares, is 126 cm⁻¹. That leaves out those under 63 cm⁻¹, which together add only 0.02.", "The lowest optical vibration's kinetic energy is 52% Cu, 23% S, 13% N and 11% C, and the highest one's 91% H.", "The structure's symmetry forbids piezoelectricity."]}, "run_times": {"this_property": ["r²SCAN+rVV10 finite-difference Γ-point phonons with their ground state (36 atoms, 60 k-points): 21 min on 16 vCPUs (Intel Xeon).", "r²SCAN DFPT permittivity and Born charges with their ground state (36 atoms, 60 k-points, further k-points of its own for the field's response): 38 s on 16 vCPUs (Intel Xeon).", "Together these used 5.8 vCPU-hours."]}}